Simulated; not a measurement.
{"formula": "Ba3LaInSe6", "space_group": "R-3c", "property": "refractive index and optical absorption", "method": {"name": "r²SCAN+rVV10 by independent particles, moved to HSE06's gap, without excitons, local fields, phonons or spin–orbit coupling", "program": "dft", "known_error": "In our tests on 54 crystals with direct gaps over 1.2 eV, it missed the refractive index measured below the gap by 3% on average, while Abbe numbers were about a quarter too high, and absorption near the edge was often only half the measured."}, "notes": ["r²SCAN+rVV10 misplaces the f levels of La, so the transitions from or to them are unreliable.", "The onsets share the error of HSE06's gap. In our tests on 150 semiconductors to which it gave 1 to 4 eV, HSE06 missed the measured gap by 0.3 eV on average, and was up to about 1 eV too narrow in ionic ones.", "The remaining notes are on the crystal's structure and ground state.", "The gap in r²SCAN+rVV10 is typically 20 to 30% too narrow, by our tests."], "values": {"refractive_index_at_long_wavelengths": 2.5, "electronic_permittivity": 6.23, "refractive_index_at_589_nm": 2.7, "refractive_index_at_589_nm_by_polarisation": {"across c": 2.67, "along c": 2.77}, "birefringence_at_long_wavelengths": 0.074, "birefringence_at_589_nm": 0.098, "abbe_number": null, "onset_of_direct_absorption_at_1_per_μm_eV": 2.65, "onset_above_band_gap_eV": 0.19, "onset_of_direct_absorption_at_10_per_μm_eV": 3.12, "direct_absorption_at_589_nm_per_μm": 0, "efficiency_of_an_ideal_solar_cell_0.5_μm_thick_by_direct_absorption_percent": 9.4}, "structure": {"cell": {"a": 12.593, "c": 14.663}, "sites": [["Ba", "18e", 0.3829, 0, 0.25], ["La", "6a", 0, 0, 0.25], ["In", "6b", 0, 0, 0], ["Se", "36f", 0.0302, 0.1902, 0.3872]], "relaxed_in": "r²SCAN+rVV10", "starting_structure": "a guess, made by putting other elements into another crystal's structure, and relaxing or resizing it with learned potentials"}, "ground_state": {"method": "r²SCAN+rVV10", "program": "dft", "energy_above_hull_meV_per_atom": 0, "magnetic_order": "none"}, "notes_on_the_results": {"notes": ["Every transition is moved up by 0.45 eV, which makes the least direct gap 2.55 eV, as in HSE06. The band gap in HSE06 is 2.46 eV, and without phonons nothing is absorbed between the two.", "The transition across r²SCAN+rVV10's least direct gap, at Γ, is allowed: its Kane energy 2|p|²/m is 1.42 eV, as a mean over polarisations (0.00 across c and 4.3 along c). Another strong transition lies only 0.12 eV higher, and isn't counted.", "Some polarisation reaches 1 per μm at 2.57 eV, and at 2.68 eV all of them do, a spread of 0.10 eV. By axis, it is first reached at 2.68 eV across c and 2.57 eV along c.", "Up to 10 eV, the mean ε₂, smoothed by 0.1 eV, has peaks of 4.5 at 3.4 eV, 6.8 at 4.4 eV and 12 at 5.7 eV.", "The mean index rises by 0.2448 from 656 to 486 nm, for an Abbe number of 7.0, which doesn't count, since the crystal absorbs at or near those wavelengths.", "Sunlight (AM1.5G) offers 6.7 mA/cm² above the band gap of 2.46 eV, of which a film 500 nm thick on a mirror, with no reflection at its front, absorbs 4.8 by direct transitions. With only the radiative loss of a perfect absorber with that gap, a film's efficiency would be 9.4%."]}, "run_times": {"this_property": ["HSE06 single point with band energies (22 atoms, 3×3×3 k-mesh, bands at 3 k-points): 40 s on 32 vCPUs (AMD EPYC).", "r²SCAN+rVV10 single point with independent-particle optics (22 atoms, 32 k-points, 321 bands, k·p interpolation between the k-points): 3.1 min on 4 vCPUs (AMD EPYC).", "r²SCAN+rVV10 single point with independent-particle optics (22 atoms, 32 k-points, 1 k-point for the optics, 96 empty bands): 68 s on 4 vCPUs (AMD EPYC).", "Together these used 38 vCPU-minutes."]}}